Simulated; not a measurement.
{"title": "A matched pair for the selective deposition of Ru: Ru(tmm)(CO)₃, with no inhibitor, on oxidised Cu and on SiO₂", "precursor": "Ru(tmm)(CO)₃ [tricarbonyl(trimethylenemethane)ruthenium]", "co-reactant": "H₂ [hydrogen]", "series": ["Selective deposition: Ru(tmm)(CO)₃ [tricarbonyl(trimethylenemethane)ruthenium], with no inhibitor, on two surfaces. The first is each member in turn, and the second is amorphous SiO₂ with 4.1 OH per nm²", "Selective deposition: each precursor, with no inhibitor, on two surfaces. The first is Cu₂O(100) with 5.6 bridging OH per nm² (a model of copper's native oxide), and the second is amorphous SiO₂ with 4.1 OH per nm²"], "method": "Plane-wave PAW DFT, on periodic slabs. Learned potentials quenched any glass and proposed the poses and paths, and r²SCAN+rVV10 refined the lowest, so it gives the structures, bond lengths and charges. The other functionals' energies are single points on those structures, with hybrids only where the slab has a gap. A lower pose or path may exist, and only a few sorts of first reaction were searched.", "known_errors": "Such calculations failed our test of whether they predict a measured selectivity. A kinetic rule, which we fixed beforehand, turned their energies into a call of growth on one surface, on the other, or with no selectivity. It was right for 22 of 50 published cases (44%), where always saying “no selectivity” is right for 25. Of the 25 selective cases it got 6 and had 3 backwards, and it called 9 of the other 25 selective. Where all the functionals agreed it was right for 19 of 38. On 24 further cases it got 11, as does that same guess. This tests the slabs, the energies and that rule together, and says nothing of any one energy's accuracy. The simpler comparisons of rates that are given here weren't tested themselves, and neither they nor the methods' agreement should be read as a forecast of whether or where a film grows. Each surface is one small, ideal patch, which is taken to stay as it is. A rate is that of the most reactive site that was found, however scarce, so a face with few such sites can seem as reactive as one with many. Steps, grain boundaries, dirt, later reactions, the precursor's decomposition in the gas and the growth of nuclei are left out, so a ratio of first steps' rates isn't a film's selectivity. This method's transition states missed our check against measurements: r²SCAN+rVV10 put 18 of 19, mostly of small molecules on silicon and metals, lower against the gas than experiments do, and was off by 0.38 eV on average (76% of their mean size, or 3.7 decades in a rate at 250 °C), and rev-vdW-DF2 by 0.30 eV (59%). A second check judged r²SCAN+rVV10's mean errors by pass marks that we fixed beforehand. Its measurements are mostly of small molecules, and its desorptions mostly of weakly bound ones, near 200 K. The 55 free-energy barriers to desorption from metals were 22% off, mostly too high, which passes, but is no better than guessing one value for all (rev-vdW-DF2 was 30% off, mostly too low, and misses). Without Au and Ag r²SCAN+rVV10's error is 32%, which would miss. The 31 on bare oxides and graphite were 18% off, which passes (rev-vdW-DF2 was 29% off, and misses). The 20 prefactors of desorption were 1.5 decades off, mostly too high, which only just passes, but is no better than guessing one value for all. The 16 free-energy barriers to a first reaction on metals were 26% off, mostly too low, which misses (rev-vdW-DF2 was 26% off, mostly too low, and misses). The 14 free-energy barriers to a layer's decomposition on metals were 51% off, mostly too high, which misses, and is no better than guessing one value for all (rev-vdW-DF2 was 50% off, and misses). The worst was four times too high, in a perfect layer that left its fragments no free site, and 3 more layers gave no value. The 10 chances that a precursor reacts at a collision were 4.2 decades off, too high in 8, which misses, and is no better than guessing one value for all (rev-vdW-DF2 was 4.0 decades off, too high in 8, and misses). About half of those references are our estimates from the dose that saturates a face, whereas the calculation is for its best site. The 12 chances that H₂ or CH₄ reacts at a collision with a metal were 1.6 decades off, too high in 12, which passes (rev-vdW-DF2 was 1.0 decades off, too high in 10, and passes). The 43 full layers' densities were 27% off, which misses. On metals the outcome was right for 42 of 43 molecules that react on heating, and 18 of 27 that leave whole, which misses. Another 5 of its slowest cases hadn't ended. No rate was checked for a precursor of Mo, Ru or Hf, on a native oxide, or for any precursor on a layer. The SiO₂ slab isn't in its lowest form. The values here count from the slab as it was prepared, unless they say otherwise.", "definitions": "Energies are electronic ones, in eV, with no zero-point term. A binding energy, a top and a reaction energy count from the surface and the molecule apart, and are negative where they lie lower. A reaction's top is its highest saddle, or what stands in for one, and its products may lie higher still. Its barrier is that top above the whole molecule's bound state, as it's given. No barrier was searched between that state and the gas or a path's start, so the desorption barrier is taken as the binding's size. A reaction's values are those of the site where its path was followed, and its product may lie lower at another. A table of the fastest reaction's rates takes each method's own fastest at each temperature. A star marks what is bound to the surface, and ·H a molecule or ligand that has taken up a hydrogen.", "rates": {"about": "Rates are by transition-state theory, from each named method's energies on r²SCAN+rVV10's structures, with a value for each temperature. The spread is the range of the methods' logarithms. rev-vdW-DF2 and optB88-vdW are close kin, so their agreement shows little. Gases are ideal, with their translation, rigid rotation, symmetry number and spin. Calculated vibrations are r²SCAN+rVV10's harmonic ones, of the whole molecule and of the surface's light atoms that it engages. A small imaginary one counts as real, and any under 50 cm⁻¹ is raised to that. Estimated vibrations come from a rule of ours, which turns a gas's rigid motions into soft vibrations and is fitted to calculated ones, so their prefactors are only typical ones. On 919 calculated states, most of them outside that fit, it misses the free energy's thermal part by 12% on average (about 13-fold in a rate at 280 °C), and by far more with bulky ligands, so it's shifted to match a like calculated state where there is one. Where H₂ meets a precursor's fragment, the estimate for a top or an added product is instead the median of the like calculated ones, which misses those by 7% on average. Every site is taken to cover 0.2 nm², to match the calculated one, to ignore its neighbours and to trap each molecule that strikes it while it's empty. Desorption follows from that by detailed balance. “At once” marks a constant over kT/h, about 10¹³ s⁻¹, where this theory fails and no spread is given. A reaction's rate is how fast an unreacted site is converted for good, if that were its only reaction. A product can fall back until its by-product leaves, or until a further step uses it up, which is assumed to take a second. Only the time that a site spends unreacted is counted, so a rate can exceed that step's. The rate includes the wait for a molecule, so it can't exceed the collisions, and methods that all reach that limit may still differ on the barrier. Tunnelling, other conformers and a weakly bound molecule's free gliding are left out, so the spread isn't the whole error. These are single steps on an ideal face, and not rates of growth.", "celsius": [150, 250, 350], "pressures_Pa": {"precursor": 10, "co-reactant": 100}}, "surfaces": {"oxidised Cu": {"is": "Cu₂O(100) with 5.6 bridging OH per nm² (a model of copper's native oxide)", "note": "A real native oxide is disordered, can have Cu(II) at its top, and has the metal beneath it. This slab has none of those, and no Cu that lacks a bond.", "slab's_band_edges_from_the_vacuum_eV": {"r²SCAN+rVV10": {"highest_filled": -4.16, "lowest_empty": -3.0}, "HSE06-D3(BJ)": {"highest_filled": -4.9, "lowest_empty": -2.51}}}, "SiO₂": {"is": "amorphous SiO₂ with 4.1 OH per nm²", "note": "This is one patch of 1.5 nm² of one glass, whose sites differ from each other and from other patches'. It has strained small rings, and hollows about 5 Å deep.", "its_form_here": "These are the values of another form of the surface, 0.02 eV below the prepared one in r²SCAN+rVV10, to which it relaxed once a molecule was taken off.", "slab's_band_edges_from_the_vacuum_eV": {"r²SCAN+rVV10": {"highest_filled": -7.92, "lowest_empty": -1.73}, "HSE06-D3(BJ)": {"highest_filled": -8.86, "lowest_empty": -1.55}}}}, "precursor_on_the_clean_surfaces": {"SiO₂": {"cell": "1.45 nm², 101 atoms before the gas, 1×1 k-points and 540 eV", "whole_molecule": {"held_by": "1 hydrogen bond between its O and the face's H", "shortest_distances_Å": {"its O to the face's H": 2.04}, "bader_charge_of_the_bound_molecule_e": 0.04, "binding_energy_eV": {"rev-vdW-DF2": -0.73, "optB88-vdW": -1.06, "HSE06-D3(BJ)": -0.93, "ωB97M-V": -0.89}, "vibrations": "calculated", "desorption": {"log10_prefactor_per_second_at_250_C": 17.6, "log10_rate_constant_per_second": {"r²SCAN+rVV10": [8.8, 10.5, 11.6], "rev-vdW-DF2": [10.3, 11.7, 12.7], "optB88-vdW": [6.3, 8.5, 9.9], "HSE06-D3(BJ)": [7.9, 9.8, 11.0], "ωB97M-V": [8.4, 10.2, 11.4], "spread": [4.0, 3.2, 2.8]}}}, "fastest_reaction_by_r²SCAN+rVV10_at_250_C": {"equation": "O–H* + Ru(tmm)(CO)₃ → O–Ru(CO)₃(tmm·H)*", "doubts": ["Some of these results are doubtful; see the notes after them."], "sort": "addition of the face's O–H to its tmm ligand and its Ru", "lengths_at_its_top_Å": {"O–H, parting": 1.51, "H–C, forming": 1.3, "Ru–O, forming": 3.41}, "bader_charge_of_the_gas's_atoms_at_its_end_e": 0.73, "barrier_eV": {"r²SCAN+rVV10": 1.03, "rev-vdW-DF2": 0.96, "optB88-vdW": 0.96, "HSE06-D3(BJ)": 1.05, "ωB97M-V": 1.02, "spread": "0.09 eV (9%)"}, "top_eV": {"r²SCAN+rVV10": 0.17, "rev-vdW-DF2": 0.24, "optB88-vdW": -0.1, "HSE06-D3(BJ)": 0.12, "ωB97M-V": 0.13, "spread": "0.34 eV (200%)"}, "vibrations": "calculated", "log10_prefactor_per_second_at_250_C": 12.0, "notes_on_the_results": {"doubts": ["By r²SCAN+rVV10 at 250 °C its product mostly falls back, so its rate rests on the assumed further step, and would be higher if that is quicker.", "Its reaction energy is that of a lower form of the product, to which no way was calculated."]}}, "other_reactions": [{"equation": "Ru(tmm)(CO)₃ → Ru(tmm)(CO)₂* + CO", "doubts": ["Some of these results are doubtful; see the notes after them."], "r²SCAN+rVV10": {"top_eV": 1.03, "reaction_energy_with_the_by_product_in_the_gas_eV": 0.93}, "notes_on_the_results": {"doubts": ["Its saddle is very loose, or another motion's."]}}]}}, "co_reactant_on_the_clean_surface": {"oxidised Cu": {"whole_molecule": {"held_by": "no bond or hydrogen bond, going by distances", "shortest_distances_Å": {"its H to the face's Cu": 3.04}, "bader_charge_of_the_bound_molecule_e": -0.01, "binding_energy_eV": {"r²SCAN+rVV10": -0.09, "rev-vdW-DF2": -0.07, "optB88-vdW": -0.09, "HSE06-D3(BJ)": -0.1, "spread": "0.03 eV"}, "vibrations": "calculated", "desorption": {"log10_prefactor_per_second_at_250_C": 12.2, "log10_rate_constant_per_second": {"r²SCAN+rVV10": [12.2, 12.3, 12.2], "rev-vdW-DF2": [12.5, 12.4, 12.4], "optB88-vdW": [12.2, 12.2, 12.2], "HSE06-D3(BJ)": [12.1, 12.1, 12.1], "spread": [0.4, 0.3, 0.3]}}}, "fastest_reaction_by_r²SCAN+rVV10_at_250_C": {"equation": "OH* + H₂ → H* + H₂O", "sort": "condensation of its H–H with the face's O–H group", "lengths_at_its_top_Å": {"H–H, parting": 0.88, "H–O, forming": 1.52, "Cu–H, forming": 1.6}, "barrier_eV": {"r²SCAN+rVV10": 1.02, "rev-vdW-DF2": 1.06, "optB88-vdW": 1.12, "HSE06-D3(BJ)": 1.07, "spread": "0.10 eV (10%)"}, "reaction_energy_with_the_by_product_in_the_gas_eV": {"r²SCAN+rVV10": 0.1, "rev-vdW-DF2": 0.08, "optB88-vdW": 0.18, "HSE06-D3(BJ)": 0.02, "spread": "0.16 eV (160%)"}, "desorption_barrier_of_the_by_product_eV": "The products lie under 0.1 eV higher apart than where the path ended, which may be a strained state.", "vibrations": "calculated", "log10_prefactor_per_second_at_250_C": 10.5}, "log10_rate_of_the_fastest_reaction_per_site_per_second": {"r²SCAN+rVV10": [-7.4, -5.2, -3.7], "rev-vdW-DF2": [-8.1, -5.8, -4.2], "optB88-vdW": [-8.5, -6.1, -4.4], "HSE06-D3(BJ)": [-7.8, -5.5, -4.0], "spread": [1.1, 0.9, 0.7]}, "other_reactions": [{"equation": "H₂ → H* + H*", "doubts": ["Some of these results are doubtful; see the notes after them."], "notes_on_the_results": {"doubts": ["At 250 °C its product mostly falls back.", "A stretch of its way has no located saddle, and a higher one may lie there.", "A path with a saddle 0.29 eV lower was passed over, for its poorer product or its other stages."]}}]}}, "co_reactant_on_what_the_precursor_leaves_at_250_C": {"oxidised Cu": {"the_fragment": "It's the product of Ru(tmm)(CO)₃ → Ru(tmm)(CO)₂* + CO. The fragment is taken as given. By r²SCAN+rVV10 at 250 °C and 10 Pa it forms at 10^-6.3 s⁻¹ for each site. That first reaction has doubts of its own. An atom that is called the face's may be the fragment's.", "whole_molecule": {"held_by": "no bond or hydrogen bond, going by distances", "shortest_distances_Å": {"its H to the face's Cu": 3.1}, "bader_charge_of_the_bound_molecule_e": -0.01, "binding_energy_eV": {"r²SCAN+rVV10": -0.09, "rev-vdW-DF2": -0.08, "optB88-vdW": -0.11, "HSE06-D3(BJ)": -0.12, "spread": "0.04 eV"}, "vibrations": "calculated", "desorption": {"log10_prefactor_per_second_at_250_C": 12.4, "log10_rate_constant_per_second": {"r²SCAN+rVV10": [12.4, 12.4, 12.4], "rev-vdW-DF2": [12.5, 12.5, 12.5], "optB88-vdW": [12.2, 12.2, 12.3], "HSE06-D3(BJ)": [12.1, 12.2, 12.2], "spread": [0.4, 0.3, 0.3]}}}, "fastest_reaction_by_r²SCAN+rVV10_at_250_C": {"equation": "Ru(tmm)(CO)₂* + H₂ → Ru(tmm)(CO)₂(H₂), which leaves the face", "doubts": ["Its top is the highest structure on the lowest way through all that DFT's search calculated, and may be no true saddle.", "Some of these results are doubtful; see the notes after them."], "sort": "displacement of the whole fragment from the face", "lengths_at_its_top_Å": {"Ru–O, parting": 2.92, "Ru–H, forming": 2.68}, "barrier_eV": {"r²SCAN+rVV10": 0.78, "rev-vdW-DF2": 0.73, "optB88-vdW": 0.77, "HSE06-D3(BJ)": 0.85, "spread": "0.12 eV (15%)"}, "top_eV": {"r²SCAN+rVV10": 0.69, "rev-vdW-DF2": 0.65, "optB88-vdW": 0.66, "HSE06-D3(BJ)": 0.73, "spread": "0.08 eV (12%)"}, "desorption_barrier_of_the_by_product_eV": {"r²SCAN+rVV10": 0.69, "rev-vdW-DF2": 0.48, "optB88-vdW": 0.66, "HSE06-D3(BJ)": 0.77, "spread": "0.29 eV (42%)"}, "vibrations": "calculated", "log10_prefactor_per_second_at_250_C": 11.0, "notes_on_the_results": {"doubts": ["An approximate top stands in for its transition state, so its rate is rough."]}}, "other_reactions": [{"equation": "Ru(tmm)(CO)₂* + H₂ → RuH(CO)₂(tmm·H)*", "doubts": ["Some of these results are doubtful; see the notes after them."], "r²SCAN+rVV10": {"top_eV": 0.69}, "notes_on_the_results": {"doubts": ["Its reaction energy is that of a lower form of the product, to which no way was calculated."]}}, {"equation": "Ru(tmm)(CO)₂* + H₂ → Ru(tmm)(CO)(H₂)* + CO", "doubts": ["Its top is the highest structure on the lowest way through all that DFT's search calculated, and may be no true saddle.", "Some of these results are doubtful; see the notes after them."], "r²SCAN+rVV10": {"top_eV": 1.62}, "notes_on_the_results": {"doubts": ["A stretch of that way, between two like minima, has no located saddle, and a higher one may lie there."]}}]}}, "comparison": {"about": "These are calculated steps on ideal slabs, and no forecast of whether or where a film grows, even where the methods agree. A rule that we built on such steps called 22 of 50 published cases of selective deposition rightly (44%), where always saying “no selectivity” gets 25. What follows comes from the same states as the rates above. The precursor's uptake is how often an empty site gains it for at least a second. Where the bound molecule stays that long, every collision is assumed to count, less any that a calculated saddle before that state turns back. Otherwise it's the collisions times the chance of its likeliest reaction that leaves its central atom there. It has a range where a product can fall back or carry that atom off, or where the whole molecule, if it ignored its neighbours, would fill most sites but leaves within a second, as the further step that uses that state up takes a second or no time. Where r²SCAN+rVV10 has a by-product leave within that second, its calculated exit is the further step, and gives no range.", "log10_of_the_precursor's_uptake_on_oxidised Cu_over_that_on_SiO₂": {"rev-vdW-DF2": ["-7.8 to -1.7", "-6.5 to 0.5", "-5.8 to 2.7"], "optB88-vdW": ["-8.6 to -3.0", "-7.8 to -0.5", "-6.4 to 1.8"]}, "at_250_C": "By r²SCAN+rVV10, on oxidised Cu the precursor is taken up by reacting (Ru(tmm)(CO)₃ → Ru(tmm)(CO)₂* + CO), at about 10^-6 s⁻¹, or at about 10^-3 s⁻¹ if the product of another path (O–H* + Ru(tmm)(CO)₃ → O–Ru(CO)₃(tmm·H)*), which can fall back, is used up at once. On oxidised Cu that reaction may have an easier way than the one that is given, so the rate may be too low. On SiO₂ the precursor is taken up by reacting (O–H* + Ru(tmm)(CO)₃ → O–Ru(CO)₃(tmm·H)*), at about 10^-4 s⁻¹. Its calculated uptake is left undecided between the two by all 4 methods."}, "run_times": {"about": "Measured hours of all the calculations that this pair draws on, most of which other records share. A card is a GPU.", "programs": ["dft", "dft", "PET-MAD-S 1.6.0", "dft-python", "simple-dftd3 1.7"], "r²SCAN+rVV10": {"core_hours": 972.64, "card_hours": 0.11}, "rev-vdW-DF2": {"core_hours": 27.88}, "optB88-vdW": {"core_hours": 29.91}, "HSE06-D3(BJ)": {"core_hours": 117.4, "card_hours": 0.25}, "ωB97M-V": {"core_hours": 29.33, "card_hours": 0.23}, "searches, and other runs": {"core_hours": 338.54, "card_hours": 0.42}}}